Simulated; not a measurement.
{"formula": "Pt(SO4)2", "space_group": "P2_1/c", "property": "band gap", "method": {"name": "HSE06, without phonons or spin–orbit coupling", "program": "dft", "known_error": "We have no test on such magnets, and in our tests on 44 magnetic insulators of 3d metals HSE06 missed the measured gap by 0.7 eV on average."}, "notes": ["HSE06's band edges were sought on its k-mesh, at points where the ground state's bands lie at or near their edges, and where its own levels pointed to a narrower gap. So a place that symmetry doesn't fix is usually taken from those bands, and is only rough.", "Spin–orbit coupling, which is left out, may change this gap.", "Coordinates of k are in the reciprocal axes of the conventional cell.", "The remaining notes are on the crystal's structure and ground state.", "A real form can lie above another if it is made at high pressure or temperature. DFT can also misrank two forms, as r²SCAN puts rutile above anatase, and hcp Co above bcc.", "r²SCAN+rVV10 can choose the wrong magnetic order, or give one to a crystal that really has none."], "caution": "Some of these results are doubtful; see the notes after them.", "structure": {"cell": {"a": 8.933, "b": 7.949, "c": 9.212, "beta": 119.02}, "sites": [["Pt", "4e", 0.0398, 0.0533, 0.141], ["S", "4e", 0.2215, 0.2326, 0.9719], ["S", "4e", 0.2738, 0.7302, 0.6349], ["O", "4e", 0.0912, 0.1329, 0.3861], ["O", "4e", 0.1156, 0.744, 0.4578], ["O", "4e", 0.1493, 0.0759, 0.8592], ["O", "4e", 0.2087, 0.6284, 0.7399], ["O", "4e", 0.2222, 0.1957, 0.1347], ["O", "4e", 0.3144, 0.604, 0.1995], ["O", "4e", 0.3881, 0.2312, 0.4998], ["O", "4e", 0.4016, 0.6264, 0.6279]], "relaxed_in": "r²SCAN+rVV10", "starting_structure": "a calculated one from the Materials Project"}, "values": {"band_gap_eV": 0.94, "gap_type": "direct", "valence_top_at": "near k = (0.56, 0, −0.36)", "conduction_bottom_at": "near k = (0.56, 0, −0.36)", "least_direct_gap_eV": 0.94, "band_gap_with_spin_orbit_eV": null, "sizes_of_the_largest_moments_within_atomic_spheres_μB": {"O": 0.25, "Pt": 0.19}}, "ground_state": {"method": "r²SCAN+rVV10", "program": "dft", "energy_above_hull_meV_per_atom": 55, "band_gap_eV": 0.32, "band_gap_with_spin_orbit_eV": 0.28, "magnetic_order": "ferromagnetic", "kind_of_order_is_decided_in_this_method": false}, "notes_on_the_results": {"notes": ["Both edges belong to the minority spin.", "The valence bands are as high at a point near k = (0.2, 0, −0.4), to within 0.01 eV.", "HSE06 can hold up moments and open a false gap in a compound of a 4d or 5d metal that is really a metal, as many ruthenates and molybdates are.", "HSE06 with spin–orbit coupling isn't set up here for magnets. The change that the coupling makes in r²SCAN+rVV10 would leave a gap of 0.91 eV, but what it does to this partly filled shell there needn't hold in HSE06.", "The remaining notes are on the crystal's structure and ground state.", "The crystal lies 55 meV per atom above another structure of this formula, one from OQMD in space group C2/m.", "The magnetic order is undecided, since the lowest states are too close to rank with confidence.", "The ground state's band edges weren't searched for again with spin–orbit coupling, so its gap with that may be too wide."]}, "run_times": {"this_property": ["HSE06 single point with band energies (44 atoms, 20 k-points, bands at 10 k-points, spin-polarised): 2.4 min on 32 vCPUs (Intel Xeon).", "PBEsol+U single point (44 atoms, 6 k-points, spin-polarised): 33 s on 4 vCPUs (Intel Xeon).", "HSE06 single point (44 atoms, 20 k-points, spin-polarised): 97 s on 32 vCPUs (Intel Xeon).", "Together these used 2.2 vCPU-hours."]}}